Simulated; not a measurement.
{"formula": "UFeAs", "space_group": "C2/m", "property": "electric field gradients and quadrupole couplings", "method": {"name": "r²SCAN", "program": "dft", "known_error": "In our tests on 74 crystals, none a known magnet or with a U, 83 quadrupole couplings lay typically 10% from the measured ones, but small ones can be far off, and in four salts with nearly degenerate d orbitals Fe's Mössbauer splittings were mostly 1.6 to 3 times too large."}, "notes": ["The gradients are for atoms at rest. Vzz is the tensor's principal value of largest size. A coupling is the size of eQVzz/h, for the isotope's tabulated quadrupole moment Q (Stone, IAEA, INDC(NDS)-0833, 2021). A site's number counts its element's sites in the structure's order.", "Spin–orbit coupling is left out, which can move the gradients at and beside U. In our tests it moved some heavy elements' by next to nothing, and Bi's in Bi₂Se₃ by over half.", "The gradients are those of the magnetic state, whose order, uneven filling of the orbitals or slight distortion can give a site a gradient or an asymmetry that the structure's symmetry forbids. Where it makes a site's atoms differ, the largest is given. An NQR line leaves out the hyperfine field of that order, which would split it.", "The remaining notes are on the crystal's structure and ground state.", "r²SCAN puts the magnetic metals Cr, Fe and Co too low in energy beside many of their compounds, so one that has been made can seem unstable, most of all where that element is among its competing phases.", "A partly filled 5f shell has several states in r²SCAN, and a calculation can end in one that is up to 0.1 eV per atom above the lowest, with another gap and another ranking of the magnetic orders. In our tests, r²SCAN's volumes for metals with moments on uranium ran from 4% too small to 7% too large.", "DFT can miss strong correlation in the 5f bands of uranium, so the real states at the Fermi level may be quite different.", "r²SCAN can give a metal moments that are too large, or that the real one lacks, and can choose the wrong order."], "caution": "Some of these results are doubtful; see the notes after them.", "values": {"sites": {"U1": {"Vzz_1e21_V_per_m2": null}, "U2": {"Vzz_1e21_V_per_m2": null}, "Fe": {"Vzz_1e21_V_per_m2": 11.0, "asymmetry": 0.12}, "As": {"Vzz_1e21_V_per_m2": -3.33, "asymmetry": 0.39, "Vzz_axis": "at 32° to its shortest bond (to Fe)", "isotope": "75As", "quadrupole_coupling_size_MHz": 25.1, "highest_NQR_line_MHz": 12.9}}}, "structure": {"cell": {"a": 6.462, "b": 4.392, "c": 7.826, "beta": 97.65}, "sites": [["U", "2a", 0, 0, 0], ["U", "2c", 0, 0, 0.5], ["Fe", "4i", 0.2437, 0, 0.1983], ["As", "4i", 0.3802, 0, 0.7334]], "relaxed_in": "r²SCAN", "starting_structure": "a calculated one from the Alexandria database"}, "ground_state": {"method": "r²SCAN", "program": "dft", "energy_above_hull_meV_per_atom": 201, "magnetic_order": "antiferromagnetic"}, "notes_on_the_results": {"notes": ["In 10²¹ V/m², Vzz comes out as +89.7 (asymmetry 0.02) at U1 and −9.14 (asymmetry 0.97) at U2. That isn't given as a value, since the f shell may be partly filled, and this calculation can't be relied on for which of its orbitals are filled.", "By Löwdin's projections, As's p orbital along the axis of Vzz holds 1.24 electrons, and the two across it 1.21 each on average. These counts move charge from anions to cations, so they compare only between sites with like neighbours, and to about 0.03 electron. In our tests an imbalance of under 0.2 electron followed the gradient poorly.", "At Fe, a coarser mesh of k-points may change the gradient by up to a quarter, or by 0.04 × 10²¹ V/m² where it is small.", "Where the asymmetry is near 1, Vzz's sign and axis say little.", "The remaining notes are on the crystal's structure and ground state.", "The ground state's moments on uranium are the spins alone, without the orbital moments that spin–orbit coupling brings. The real moments on uranium, and their order, may be quite different, and in many such metals they vanish.", "In its magnetic order, a distortion strains the crystal by up to 0.3% and shifts atoms by up to 0.01 Å, which is averaged out in the structure that is given.", "The ground state's bands, in r²SCAN, touch or overlap only slightly, and that functional can close a real gap.", "Spin–orbit coupling takes the ground state's density of states at the Fermi level from 0.07 to 0.21 per eV per atom."]}, "run_times": {"this_property": ["r²SCAN single point with electric field gradients, 2 runs (12 atoms, spin-polarised): 3.1 min (468 k-points) and 16 min (896 k-points) on 16 vCPUs (Intel Xeon).", "r²SCAN single point (12 atoms, 480 k-points, spin-polarised): 10 min on 16 vCPUs (Intel Xeon).", "Together these used 7.8 vCPU-hours."]}}